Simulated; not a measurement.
{"formula": "Sr2EuCu2NbO8", "space_group": "I4/mcm", "property": "refractive index and optical absorption", "method": {"name": "r²SCAN by independent particles, moved to HSE06's gap, without excitons, local fields, phonons or spin–orbit coupling", "program": "dft", "known_error": "We have no test on magnets, and in our tests on 54 other crystals with direct gaps over 1.2 eV, it missed the refractive index measured below the gap by 3% on average."}, "notes": ["Spin–orbit coupling, which is left out, splits a partly filled f shell, and may change the gap and this spectrum markedly.", "HSE06 can hold up moments and open a false gap in a compound of more than divalent copper that is really a metal.", "The onsets share the error of HSE06's gap. In our tests on 44 magnetic insulators of 3d metals, HSE06 missed the measured gap, mostly an edge of absorption, by 0.7 eV on average, and was usually too wide.", "Coordinates of k are in the reciprocal axes of the conventional cell.", "The remaining notes are on the crystal's structure and ground state.", "r²SCAN puts Eu's filled 4f levels too high, which narrows the gap of a compound of divalent Eu or closes it, and its volume can be 5% too small. It also binds trivalent Eu too weakly, by about 0.6 eV for each Eu atom beyond its usual error, in our test against measurement.", "Beside the open 4f shell of trivalent Ce, Eu or Yb, the gap in r²SCAN usually opens at the 4f levels, and was 4 to 8 times too narrow in our tests on five oxides.", "r²SCAN can choose the wrong magnetic order, or give one to a crystal that really has none."], "caution": "Some of these results are doubtful; see the notes after them.", "values": {"refractive_index_at_long_wavelengths": 2.33, "electronic_permittivity": 5.43, "refractive_index_at_589_nm": 2.55, "refractive_index_at_589_nm_by_polarisation": {"across c": 2.71, "along c": 2.19}, "birefringence_at_long_wavelengths": 0.335, "birefringence_at_589_nm": 0.518, "abbe_number": null, "onset_of_direct_absorption_at_1_per_μm_eV": 2.65, "onset_above_band_gap_eV": 0.05, "onset_of_direct_absorption_at_10_per_μm_eV": 2.65, "direct_absorption_at_589_nm_per_μm": 0, "efficiency_of_an_ideal_solar_cell_0.5_μm_thick_by_direct_absorption_percent": 9.4}, "structure": {"cell": {"a": 5.461, "c": 23.326}, "sites": [["Sr", "8g", 0, 0.5, 0.0998], ["Eu", "4b", 0, 0.5, 0.25], ["Cu", "8f", 0, 0, 0.1796], ["Nb", "4c", 0, 0, 0], ["O", "8f", 0, 0, 0.0836], ["O", "8h", 0.1831, 0.6831, 0], ["O", "16l", 0.2487, 0.7487, 0.3146]], "relaxed_in": "r²SCAN", "starting_structure": "a calculated one from the Materials Project"}, "ground_state": {"method": "r²SCAN", "program": "dft", "energy_above_hull_meV_per_atom": 0, "magnetic_order": "ferrimagnetic", "kind_of_order_is_decided_in_this_method": false}, "notes_on_the_results": {"notes": ["Every transition is moved up by 2.34 eV, which makes the least direct gap 2.65 eV, as in HSE06. The band gap in HSE06 is 2.60 eV, and without phonons nothing is absorbed between the two.", "The transition across r²SCAN's least direct gap, at a point near k = (0.47, 0, 0), is weak: its Kane energy 2|p|²/m is 0.05 eV, as a mean over polarisations (0.07 across c and 0.01 along c). That is summed over the 2 transitions within about 0.03 eV of the lowest. The first transition at that point whose mean Kane energy is 1 eV or more lies 1.08 eV higher. But absorption is strong just above that gap, so the transition across the least direct gap doesn't describe the edge.", "Up to 10 eV, the mean ε₂, smoothed by 0.1 eV, has peaks of 3.5 at 2.8 eV, 9.6 at 3.7 eV and 5.7 at 7.8 eV.", "The mean index rises by 0.4208 from 656 to 486 nm, for an Abbe number of 3.7, which doesn't count, since the crystal absorbs at or near those wavelengths.", "Sunlight (AM1.5G) offers 5.0 mA/cm² above the band gap of 2.60 eV, of which a film 500 nm thick on a mirror, with no reflection at its front, absorbs 4.5 by direct transitions. With only the radiative loss of a perfect absorber with that gap, a film's efficiency would be 9.4%. That is as uncertain as the absorption near the edge.", "The shift exceeds the gap that it corrects, so the strength of the absorption near the edge is uncertain. Where that absorption is strong, the index is uncertain too, even at long wavelengths. In a magnet one shift for all transitions is crude, and those within an ion's own shell, which colour many such crystals, are missing. r²SCAN misplaces the f levels of Eu, so the transitions from or to them are unreliable.", "The remaining notes are on the crystal's structure and ground state.", "Its Eu has a moment of about 6 μB, which marks it as trivalent, or nearly so. The real trivalent ion has no moment in its ground state, since its orbital moment, which is left out here, cancels its spin. r²SCAN also puts its one empty majority-spin 4f level at or just above the Fermi level, which closes any real gap or makes it far too narrow.", "The magnetic order is undecided, since the states that were compared may fill their orbitals differently."]}, "run_times": {"this_property": ["HSE06 single point with band energies (28 atoms, 25 k-points, bands at 7 k-points, spin-polarised): 80 s on 16 vCPUs (AMD EPYC).", "r²SCAN single point with independent-particle optics (28 atoms, 147 k-points, 274 bands, k·p interpolation between the k-points, spin-polarised): 2.3 min on 16 vCPUs (AMD EPYC).", "r²SCAN single point with independent-particle optics (28 atoms, 147 k-points, 1 k-point for the optics, 86 empty bands, spin-polarised): 80 s on 16 vCPUs (AMD EPYC).", "Together these used 80 vCPU-minutes."]}}